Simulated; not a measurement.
{"formula": "Ti2Au8Al", "space_group": "Immm", "property": "Mössbauer parameters", "of": {"nucleus": "197Au"}, "method": {"name": "r²SCAN", "program": "dft", "known_error": "Those of linear gold(I) were 11 to 38% too small, and those of square-planar gold(III) up to 1.9 mm/s off, most of all where the measured one is near zero."}, "notes": ["Spin–orbit coupling is left out, which can move the gradients at and beside Au. In our tests it moved some heavy elements' by next to nothing, and Bi's in Bi₂Se₃ by over half.", "The line was fitted to shifts from −1.47 to +2.45 mm/s, so one outside that range may be further off."], "values": {"sites": {"Au1": {"isomer_shift_mm_per_s": null, "quadrupole_splitting_mm_per_s": -0.61, "Vzz_1e21_V_per_m2": -5.52, "asymmetry": 0.52, "Vzz_axis": "along c"}, "Au2": {"isomer_shift_mm_per_s": null, "quadrupole_splitting_mm_per_s": 1.23, "Vzz_1e21_V_per_m2": 11.2, "asymmetry": 0.46, "Vzz_axis": "along a"}, "Au3": {"isomer_shift_mm_per_s": null, "quadrupole_splitting_mm_per_s": 1.84, "Vzz_1e21_V_per_m2": 17.0, "asymmetry": 0.38, "Vzz_axis": "towards a neighbouring Ti"}}}, "structure": {"cell": {"a": 4.588, "b": 6.565, "c": 12.574}, "sites": [["Ti", "4i", 0, 0, 0.199], ["Au", "4g", 0, 0.2118, 0], ["Au", "4j", 0.5, 0, 0.3313], ["Au", "8l", 0, 0.2841, 0.3627], ["Al", "2c", 0.5, 0.5, 0]], "relaxed_in": "r²SCAN", "starting_structure": "a calculated one from the Alexandria database"}, "ground_state": {"method": "r²SCAN", "program": "dft", "energy_above_hull_meV_per_atom": 75, "magnetic_order": "none"}, "notes_on_the_results": {"notes": ["The parameters are for atoms at rest. Velocities are for the γ ray of 77.3 keV. The splitting has the sign of eQVzz, for the ground level's tabulated quadrupole moment Q of +547 mb (Stone, IAEA, INDC(NDS)-0833, 2021). A site's number counts its element's sites in the structure's order.", "At Au1 the isomer shift comes out as +1.95 mm/s.", "At Au2 the isomer shift comes out as +1.21 mm/s.", "At Au3 the isomer shift comes out as +3.72 mm/s.", "By Löwdin's projections in the DFT code, Au1's d orbitals hold 9.67 electrons, and dxy + dx²−y² − (dxz + dyz)/2 − dz² is +0.04, with z along the axis of Vzz; Au2's d orbitals hold 9.67 electrons, and dxy + dx²−y² − (dxz + dyz)/2 − dz² is +0.02, with z along the axis of Vzz; Au3's d orbitals hold 9.63 electrons, and dxy + dx²−y² − (dxz + dyz)/2 − dz² is −0.05, with z along the axis of Vzz. These counts move charge from anions to cations, so they compare only between sites with like neighbours, and to about 0.03 electron. A positive imbalance makes Vzz more positive, but uneven p orbitals, which aren't counted, often outweigh it.", "The isomer shift is against a source in Pt, from the density at the nucleus by a straight line that is fitted to the measured shifts of 12 sites. It misses those by nearly a fifth of their range, so the shift isn't given as a value."]}, "run_times": {"this_property": ["r²SCAN single point with electric field gradients (11 atoms, 1,024 k-points): 72 s on 4 vCPUs (Intel Xeon).", "r²SCAN single point with electric field gradients on a coarser k-mesh as a check (11 atoms, 480 k-points): 62 s on 4 vCPUs (Intel Xeon).", "r²SCAN single point (11 atoms, 480 k-points): 52 s on 4 vCPUs (Intel Xeon).", "Together these used 12 vCPU-minutes."]}}